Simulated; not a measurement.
{"material": "amorphous SiO₂/largely crystalline HfO₂ with an oxide layer of 50% Cs and 50% Gd", "family": "dipole layers between amorphous silica and largely crystalline hafnia", "design": {"dopant": "Gd", "codopant": "Cs", "share": 50}, "added_cations_1e14_per_cm2": {"Cs": 3.63, "Gd": 3.63}, "method": "Learned potentials made this structure. NEP89 quenched the two films, and PET-MAD relaxed them, and then, with every mass set to 25 u, melted the middle of the stack at 5000 K, held it at 3200 K for 4.5 ps, cooled it to 1400 K in 9 ps and then to 100 K, and relaxed it. r²SCAN in VASP at 420 eV (PAW, Γ point, dipole correction) then relaxed it for up to 12 steps, towards 0.12 eV/Å. Atoms tagged 0 stayed where the potentials put them, and those tagged 2 moved as one body. A threshold shift is the vacuum step of a blank, which is the same stack with a layer of HfO₂, less this stack's. The learned potential is poor for open 4f shells, so it melted Y in place of Gd, and only the DFT relaxation tells the two apart. There Gd is trivalent, with its 4f electrons held in the core, so their levels are left out of the gap. Our DFT code has no PAW file of Eu, Gd or Yb with 4f in the core, so VASP calculated these cells. The undoped ones are our DFT code's.", "check_against_measurements": "This method missed its check: for six elements, differences between mean shifts were 0.32 V off, where 0.25 was allowed and predicting no change gives 0.44. That supports a large change's direction, and not its size. The other quantities are unchecked. No measured shift was compared for Cs. Measured with Gd alone, in other stacks: about −0.35 V from a cap of unknown dose, though +0.11 V without the gate's silicon overlayer (Caraveo-Frescas et al., Applied Physics Letters, 2012).", "limits": "There is no silicon channel, gate metal or fixed charge, and the layer was put at the interface by hand. The potentials have no explicit long-range electrostatics. PET-MAD's energies favour large dipoles more than r²SCAN's do, so it probably exaggerates differences between layers. The slab's free faces can set its gap. The melt's height is fixed by an assumed volume for each oxide, which the added thickness mostly repeats.", "note": "This is one small glass. Its step scatters from glass to glass by 0.6 to 1.2 V, depending on the layer, so only the mean of many is a prediction. A state's shares are of its weight inside VASP's PAW spheres, and another division would give other shares.", "zero_of_the_shifts": "The blank only adds HfO₂ to HfO₂, which should shift nothing, yet its vacuum step lies 0.26 ± 0.05 V from that of the stack with no layer, for an unknown cause. So the zero of these shifts is unsure by about that much, and those from the blank were mostly more negative than the measured ones.", "threshold_shift_of_all_cells_V": {"mean": -1.103, "standard_error": 0.09, "cells": 126, "mean_from_the_stack_with_no_layer": -0.842}, "r2SCAN": {"vacuum_step_hafnia_less_silica_eV": -1.547, "slab_gap_eV": 3.838, "highest_filled_state_shares": {"Si": 0.03, "O": 0.97, "Hf": 0.0, "Gd": 0.0, "Cs": 0.0}, "lowest_empty_state_shares": {"Si": 0.01, "O": 0.21, "Hf": 0.66, "Gd": 0.09, "Cs": 0.02}, "threshold_shift_V": -0.232, "largest_force_left_eV_per_angstrom": 2.007, "dopants": {"Cs": {"effective_coordination_number": 7.62, "oxygen_bond_angstrom": 3.188, "share_of_its_oxygens_on_Si": 0.67, "share_of_its_oxygens_on_Hf": 0.37}, "Gd": {"effective_coordination_number": 6.13, "oxygen_bond_angstrom": 2.324, "share_of_its_oxygens_on_Si": 0.29, "share_of_its_oxygens_on_Hf": 0.71}}, "Si_O_Si_bridges": 46, "oxygens_on_one_Si": 5, "O_O_bonds": 0}, "structure_from_the_learned_potentials": {"cell_angstrom": [10.5, 10.5, 30.0], "elements": "Si O O Si O O O O O O O O O O Si O O O O Si O Si O Si O O O Si O O Si O Si Si O O O O O Si O O Si Si Si Si Si O O O O O O Si Si O O O Si Si Si Si O O O O O O Si Si O O O O O Hf O O Hf Hf O O O Hf Hf O Hf O Hf O O Hf O O O O O O O O O O Hf Hf O Hf O Hf Hf Hf O O Hf O O O O O O O O Hf O O O O O O Hf O O Hf O Hf Hf O Hf O Hf Hf Hf O O O Gd O Cs Cs O O Gd Gd Cs Gd Cs O O O O O", "tags": "0110000011001011011111110101001001100110111010111110011011000011000001101222211212122212221112222212212111211111211122111211212112221111222121221111111111111111", "positions_angstrom": [[5.218, 5.362, 8.075], [1.125, 6.357, 12.202], [8.518, 3.81, 9.501], [4.324, 3.213, 6.186], [1.137, 1.319, 6.002], [6.629, 0.207, 6.205], [0.399, 10.289, 8.156], [4.559, 6.758, 7.516], [0.633, 4.297, 9.66], [3.633, 0.001, 10.668], [2.836, 3.386, 5.544], [2.194, 7.564, 6.732], [0.853, 8.208, 10.077], [7.838, 1.337, 8.322], [1.165, 2.804, 9.346], [9.694, 6.179, 10.245], [4.456, 1.588, 6.315], [8.987, 9.239, 9.795], [5.012, 6.61, 11.864], [8.141, 1.0, 12.324], [3.564, 4.689, 10.559], [4.44, 9.746, 9.497], [2.137, 2.142, 10.434], [5.402, 2.589, 13.051], [0.028, 6.51, 5.584], [7.829, 9.896, 12.153], [10.154, 7.907, 7.737], [0.205, 7.129, 11.131], [5.563, 3.87, 5.31], [4.366, 4.037, 7.609], [0.694, 1.269, 13.684], [4.326, 9.26, 6.364], [7.028, 4.199, 6.012], [9.701, 4.914, 9.21], [9.662, 8.028, 12.037], [3.38, 8.829, 8.728], [7.637, 2.713, 6.22], [5.455, 8.67, 10.161], [7.366, 7.459, 11.113], [1.472, 2.885, 6.281], [3.317, 5.215, 13.236], [5.814, 5.943, 9.503], [5.854, 7.144, 10.586], [0.607, 7.782, 6.414], [2.002, 6.192, 13.612], [0.201, 0.11, 6.535], [8.402, 8.682, 11.216], [5.562, 4.05, 12.343], [9.563, 1.147, 13.144], [4.139, 1.836, 12.302], [1.751, 0.625, 12.555], [1.792, 2.91, 7.872], [9.182, 0.542, 6.224], [4.311, 5.076, 11.849], [8.688, 2.178, 9.438], [9.522, 5.233, 7.633], [6.846, 1.709, 13.043], [1.327, 5.374, 14.849], [10.381, 8.952, 8.969], [7.81, 1.194, 6.72], [5.103, 0.162, 6.756], [3.623, 8.076, 7.303], [10.276, 1.934, 9.296], [8.211, 1.66, 10.878], [5.194, 0.178, 8.364], [0.514, 9.245, 5.7], [6.644, 5.122, 7.307], [0.252, 3.848, 5.808], [9.777, 5.136, 6.046], [2.887, 1.189, 11.496], [2.342, 7.593, 14.298], [8.309, 4.967, 5.324], [5.069, 9.928, 18.776], [5.431, 8.549, 22.865], [5.432, 5.83, 22.681], [1.934, 7.085, 24.262], [1.933, 5.831, 22.681], [0.756, 0.467, 15.119], [0.076, 3.306, 19.435], [5.429, 1.829, 24.254], [8.755, 7.553, 19.482], [3.679, 0.536, 24.619], [3.584, 9.853, 21.015], [7.18, 9.667, 23.151], [0.181, 4.422, 23.168], [1.928, 3.304, 22.872], [0.066, 8.478, 19.148], [7.178, 2.976, 24.688], [8.928, 1.829, 24.256], [8.931, 3.308, 22.875], [9.47, 10.142, 18.7], [1.739, 0.509, 16.929], [0.139, 9.792, 21.002], [7.18, 8.231, 24.684], [1.924, 0.581, 22.667], [8.935, 5.835, 22.687], [8.928, 0.582, 22.668], [1.933, 8.551, 22.864], [3.861, 7.182, 20.263], [0.179, 2.976, 24.69], [5.429, 0.578, 22.666], [3.619, 4.733, 21.084], [3.681, 4.419, 23.161], [1.93, 0.668, 20.573], [0.276, 1.86, 20.807], [5.287, 5.803, 20.504], [3.682, 8.233, 24.683], [2.044, 6.01, 20.451], [7.163, 3.671, 19.11], [3.545, 8.664, 18.759], [0.176, 4.604, 21.071], [7.196, 10.265, 20.944], [5.432, 7.083, 24.263], [5.096, 4.426, 18.991], [3.505, 1.784, 20.108], [1.818, 9.994, 18.922], [7.178, 0.535, 24.623], [3.684, 5.788, 24.636], [6.114, 2.005, 19.33], [10.306, 7.567, 17.219], [4.124, 7.281, 17.398], [3.682, 9.668, 23.147], [7.105, 4.304, 17.254], [6.412, 6.479, 18.898], [7.182, 5.788, 24.641], [1.108, 2.777, 13.925], [8.932, 8.554, 22.873], [0.341, 7.118, 20.788], [9.035, 0.543, 20.405], [5.431, 3.303, 22.869], [0.189, 5.788, 24.644], [1.928, 1.829, 24.255], [3.13, 1.817, 16.553], [5.426, 5.752, 17.197], [5.308, 0.531, 20.392], [9.139, 4.85, 18.972], [0.183, 9.669, 23.149], [0.176, 0.534, 24.624], [8.934, 7.086, 24.269], [9.151, 6.016, 20.664], [7.181, 4.422, 23.166], [3.684, 4.728, 16.624], [3.679, 2.977, 24.684], [0.186, 8.232, 24.683], [2.008, 6.991, 16.518], [1.836, 7.359, 18.815], [4.736, 8.91, 14.042], [9.011, 4.505, 13.417], [1.178, 2.049, 18.282], [7.209, 4.802, 20.95], [8.336, 6.486, 17.577], [2.95, 3.53, 14.95], [9.317, 8.837, 14.837], [3.321, 3.216, 18.419], [6.377, 1.014, 16.596], [2.641, 9.244, 16.762], [1.715, 4.596, 19.015], [6.779, 6.74, 16.102], [8.724, 2.334, 19.378], [4.972, 2.746, 14.565]]}, "structure_after_r2SCAN": {"cell_angstrom": [10.5, 10.5, 30.0], "elements": "Si O O Si O O O O O O O O O O Si O O O O Si O Si O Si O O O Si O O Si O Si Si O O O O O Si O O Si Si Si Si Si O O O O O O Si Si O O O Si Si Si Si O O O O O O Si Si O O O O O Hf O O Hf Hf O O O Hf Hf O Hf O Hf O O Hf O O O O O O O O O O Hf Hf O Hf O Hf Hf Hf O O Hf O O O O O O O O Hf O O O O O O Hf O O Hf O Hf Hf O Hf O Hf Hf Hf O O O Gd O Cs Cs O O Gd Gd Cs Gd Cs O O O O O", "tags": "0110000011001011011111110101001001100110111010111110011011000011000001101222211212122212221112222212212111211111211122111211212112221111222121221111111111111111", "positions_angstrom": [[5.218, 5.362, 8.075], [1.187, 6.28, 11.858], [8.509, 3.821, 9.507], [4.324, 3.213, 6.186], [1.137, 1.319, 6.002], [6.629, 0.207, 6.205], [0.399, 10.289, 8.156], [4.559, 6.758, 7.516], [0.604, 4.363, 9.656], [3.651, 0.131, 10.618], [2.836, 3.386, 5.544], [2.194, 7.564, 6.732], [0.892, 8.244, 10.029], [7.838, 1.337, 8.322], [1.154, 2.877, 9.335], [9.608, 6.259, 10.182], [4.456, 1.588, 6.315], [9.009, 9.247, 9.823], [5.132, 6.474, 11.638], [8.054, 1.001, 12.247], [4.166, 5.075, 9.588], [4.439, 9.765, 9.494], [2.206, 2.344, 10.439], [5.384, 2.675, 12.746], [0.028, 6.51, 5.584], [7.84, 9.895, 12.167], [10.154, 7.907, 7.737], [0.192, 7.165, 11.021], [5.563, 3.87, 5.31], [4.366, 4.037, 7.609], [0.561, 1.217, 13.503], [4.326, 9.26, 6.364], [7.028, 4.199, 6.012], [9.65, 4.958, 9.202], [9.765, 8.06, 12.054], [3.38, 8.829, 8.728], [7.637, 2.713, 6.22], [5.478, 8.773, 10.245], [7.409, 7.533, 11.279], [1.472, 2.885, 6.281], [3.268, 4.861, 12.34], [6.248, 6.266, 9.257], [6.014, 7.239, 10.481], [0.607, 7.782, 6.414], [2.252, 6.011, 13.05], [0.201, 0.11, 6.535], [8.479, 8.708, 11.268], [5.534, 3.765, 11.522], [9.418, 1.177, 13.124], [3.897, 1.876, 12.522], [1.558, 0.626, 12.312], [1.792, 2.91, 7.872], [9.182, 0.542, 6.224], [4.483, 5.016, 11.173], [8.69, 2.198, 9.411], [9.522, 5.233, 7.633], [6.676, 1.625, 12.852], [1.554, 5.254, 14.306], [10.381, 8.952, 8.969], [7.81, 1.194, 6.72], [5.103, 0.162, 6.756], [3.623, 8.076, 7.303], [10.292, 1.965, 9.33], [8.203, 1.658, 10.83], [5.194, 0.178, 8.364], [0.514, 9.245, 5.7], [6.644, 5.122, 7.307], [0.252, 3.848, 5.808], [9.777, 5.136, 6.046], [2.804, 1.229, 11.445], [2.899, 7.3, 13.73], [8.309, 4.967, 5.324], [5.189, 9.831, 18.111], [5.533, 8.362, 22.172], [5.534, 5.643, 21.988], [2.036, 6.898, 23.57], [2.035, 5.644, 21.988], [0.732, 0.294, 14.841], [0.181, 3.104, 18.852], [5.531, 1.642, 23.561], [8.894, 7.369, 18.816], [3.781, 0.349, 23.926], [3.69, 9.642, 20.311], [7.282, 9.48, 22.458], [0.283, 4.235, 22.475], [2.03, 3.117, 22.179], [0.209, 8.284, 18.517], [7.279, 2.789, 23.995], [9.03, 1.642, 23.564], [9.032, 3.12, 22.183], [9.606, 9.949, 18.039], [1.95, 0.321, 16.443], [0.238, 9.613, 20.331], [7.282, 8.044, 23.992], [2.026, 0.394, 21.974], [9.037, 5.648, 21.994], [9.029, 0.395, 21.975], [2.035, 8.364, 22.171], [4.015, 6.99, 19.673], [0.28, 2.789, 23.997], [5.531, 0.391, 21.974], [3.737, 4.521, 20.356], [3.782, 4.232, 22.468], [2.005, 0.519, 19.902], [0.33, 1.68, 20.225], [5.426, 5.617, 19.845], [3.784, 8.046, 23.99], [2.175, 5.85, 19.806], [7.32, 3.501, 18.466], [3.714, 8.518, 18.215], [0.251, 4.417, 20.422], [7.307, 10.074, 20.276], [5.533, 6.896, 23.57], [5.29, 4.27, 18.314], [3.64, 1.596, 19.586], [1.93, 9.774, 18.308], [7.279, 0.348, 23.931], [3.786, 5.601, 23.943], [6.236, 1.875, 18.767], [10.493, 7.403, 16.605], [4.369, 7.154, 16.869], [3.784, 9.48, 22.454], [7.268, 4.126, 16.61], [6.586, 6.284, 18.261], [7.284, 5.601, 23.948], [0.938, 2.719, 13.786], [9.034, 8.367, 22.18], [0.454, 6.921, 20.129], [9.131, 0.348, 19.737], [5.533, 3.116, 22.176], [0.291, 5.601, 23.951], [2.029, 1.642, 23.562], [3.272, 1.712, 16.02], [5.549, 5.587, 16.56], [5.418, 0.376, 19.755], [9.258, 4.642, 18.343], [0.284, 9.482, 22.456], [0.278, 0.347, 23.931], [9.036, 6.899, 23.576], [9.264, 5.838, 20.0], [7.282, 4.234, 22.473], [3.688, 4.725, 16.117], [3.78, 2.79, 23.992], [0.288, 8.045, 23.99], [2.254, 6.795, 15.938], [2.012, 7.21, 18.235], [5.208, 8.649, 13.875], [8.961, 4.653, 13.171], [1.407, 1.788, 17.887], [7.334, 4.612, 20.293], [8.502, 6.258, 16.902], [2.974, 3.415, 14.463], [8.897, 9.174, 15.049], [3.46, 3.106, 17.94], [6.196, 1.161, 15.95], [2.907, 9.126, 16.197], [1.766, 4.438, 18.4], [6.891, 6.566, 15.45], [8.857, 2.123, 18.684], [5.251, 3.392, 14.192]]}, "run_times": ["melt and quench of 2 cells with the learned potential PET-MAD, 64 runs (160 atoms): 2,176 to 5,678 s each on 4 vCPUs (AMD EPYC, Intel Xeon).", "r²SCAN relaxation in VASP, 126 runs (160 atoms): 1,190 to 7,216 s each on 16 vCPUs (AMD EPYC, Intel Xeon).", "HSE06 single point in VASP, 4 runs (160 atoms): 1,273 to 1,780 s each on 16 vCPUs (AMD EPYC, Intel Xeon)."]}